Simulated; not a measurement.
{"formula": "LaScNi2Ge2", "space_group": "P-3m1", "property": "orbital make-up of the electronic states", "method": {"name": "r²SCAN, with Löwdin's projections of the states", "program": "our DFT code", "known_error": "In our tests on 61 crystals, our DFT code and VASP agreed within 0.05 eV on a centre and 1 point on a share nine times in ten, but another choice of orbitals often changes a share by 10 to 60% of itself, and typically moves a centre by 0.1 eV, or by 0.3 for an early metal's d and 0.7 for a metal's p."}, "notes": ["Our DFT code projects the states on free atoms' orbitals, made orthogonal by Löwdin's method, and our own script averages over energy, so counts and shares are approximate.", "A shell's centre is the mean energy of the middle 80% of its filled states, over all its element's atoms, and its marks are the means around their 10% and 90% points. Its count includes its share of the bonds, so a formally empty shell has one too.", "Energies are from the Fermi level, and states are counted down to −12 eV, or −17 for La 5d, Sc 3d, Ge 4s and Ge 4p. A shell may have gaps between its marks, so its centre is a mean and needn't be a level. Weight in a distant band can pull a mark far out, and the centre too.", "Densities of states are of both spins, and are converged to about 5%, except beside narrow peaks and in dips. Those at the Fermi level are averaged over about 0.1 eV, so beside a steep edge they take in its tail.", "The rest of the states lies in shells that aren't named, such as most elements' outer s, or in no orbital, as between the atoms. Most metals' empty p shells aren't projected on, so their neighbours' counts and shares take in part of that weight.", "The d shells of La and Sc are wide enough to take in part of the neighbours' states, so their weight in the filled states and at the Fermi level can be too high.", "The f shell of La is empty in the free atom, so its count is mixed in from other states, and its weight in the filled states and at the Fermi level depends much on the projection."], "values": {"filled_shells": {"La 5d": {"electrons_per_atom": 2.1, "centre_eV": -2.21, "lower_mark_eV": -7.0, "upper_mark_eV": -0.4}, "La 4f": {"electrons_per_atom": 0.2, "centre_eV": -1.47, "lower_mark_eV": -4.3, "upper_mark_eV": -0.3}, "Sc 3d": {"electrons_per_atom": 1.9, "centre_eV": -2.35, "lower_mark_eV": -6.6, "upper_mark_eV": -0.5}, "Ni 3d": {"electrons_per_atom": 8.9, "centre_eV": -1.86, "lower_mark_eV": -3.0, "upper_mark_eV": -0.9}, "Ge 4s": {"electrons_per_atom": 1.4, "centre_eV": -8.85, "lower_mark_eV": -9.8, "upper_mark_eV": -5.8}, "Ge 4p": {"electrons_per_atom": 3.2, "centre_eV": -2.74, "lower_mark_eV": -4.6, "upper_mark_eV": -0.6}}, "states_at_the_fermi_level_per_eV_per_atom": 0.4, "mean_states_per_eV_per_atom_in_ranges_from_the_fermi_level": {"−1.5 to 0 eV": 1.0, "−0.3 to 0 eV": 0.48, "0 to 0.3 eV": 0.38, "0 to 1.5 eV": 0.47}, "shares_at_the_fermi_level_percent": {"Ni 3d": 35, "Ge 4p": 24, "La 5d": 22, "Sc 3d": 11, "La 4f": 3, "Ge 4s": 1, "the rest": 5}, "states_at_the_fermi_level_per_eV_per_atom_of_its_element": {"La 5d": 0.53, "La 4f": 0.065, "Sc 3d": 0.26, "Ni 3d": 0.42, "Ge 4s": 0.01, "Ge 4p": 0.29}}, "structure": {"cell": {"a": 4.202, "c": 7.109}, "sites": [["La", "1a", 0, 0, 0], ["Sc", "1b", 0, 0, 0.5], ["Ni", "2d", "1/3", "2/3", 0.3269], ["Ge", "2d", "1/3", "2/3", 0.7055]], "relaxed_in": "r²SCAN", "starting_structure": "a calculated one from the Alexandria database"}, "ground_state": {"method": "r²SCAN", "program": "our DFT code", "energy_above_hull_meV_per_atom": 0, "magnetic_order": "none"}, "notes_on_the_results": {"notes": ["Within 1.5 eV of the Fermi level the density of states, per eV and atom and averaged over about 0.1 eV, is highest (3.25) at the lower end of that range. Within 1.5 eV of the Fermi level it is lowest (0.35) at +0.70 eV."]}, "run_times": {"this_property": ["Our DFT code, r²SCAN single point with density of states (6 atoms, 500 k-points, 3,240-point k-mesh for the density of states): 14 s on 16 vCPUs (AMD EPYC)."]}}